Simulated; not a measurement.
{"property": "XPS core-level shifts at a defect", "host": "monoclinic HfO₂", "formula": "HfO2", "space_group": "P2_1/c", "defect": "an interstitial H next to an interstitial O", "symbol": "H_i–O_i(-1)", "charge": -1, "series": ["Core-level shifts of the host's atoms around an interstitial guest next to an interstitial O in monoclinic HfO₂"], "method": "Every value is calculated by DFT, and not measured, in the plane-wave PAW program VASP 6.6.1. The cell has 144 sites, on a lattice from r²SCAN in our DFT code, with one mean-value k-point, a cutoff of 410 eV and the PAW files H, Hf_sv_GW and O. The start is the lowest state of this charge in an earlier search of many sites, shapes and spins, in r²SCAN and HSE06. Its relaxation is in the meta-GGA r²SCAN, as a closed shell. That state's bonds, charges and core levels are used to choose at most three atoms, within 5.5 Å of the defect. On that structure, r²SCAN, the screened hybrid HSE06 and the GGA PBEsol give each one's binding energy as the difference of two total energies (ΔSCF), without and with a whole core hole. Its electron leaves the cell, the valence electrons relax, and the atoms and the other core electrons are held. The hole has no spin, and there is no spin–orbit coupling. Such an energy holds a constant of the PAW file, so only its shift is given, from a reference in the same supercell. Our own code aligns each cell with the perfect one by its far atoms' core levels, and takes out the potential of a charged defect's images, as Kumagai and Oba's point charges (Phys. Rev. B 89, 195205) in the crystal's calculated static permittivity. Bader charges are from critic2, with the smooth valence density summed in the whole density's basins, so they can differ from all-electron ones. The warm-ups start from neutral atoms' density, which in a charged cell draws a harmless warning from VASP's mixer (BRMIX).", "definitions": "A positive shift is to a higher binding energy. It's that between two peaks of one sample, with one Fermi level, in the limit of few defects. A defect that moves the Fermi level also moves all the peaks together, which isn't counted. A charged defect's own potential is counted, with no screening by free carriers or by a nearby defect of the other sign. The initial-state part is from the Kohn–Sham core level in the ground state, and the screening part is the rest, which is negative where the electrons screen the hole better than at the reference. The final state is the one that an SCF with a closed shell reached, and there are no satellites, widths or intensities. Few atoms lie beside a dilute defect, so a shift doesn't show that its peak could be seen. A small v is a vacancy.", "lab_check": "This method missed its lab check, whose mark was a mean miss of 25%. On 36 shifts of a host's atom with one or two known bonds changed, r²SCAN's mean miss was 0.63 eV, or 56% of the measured shifts' mean size (59% in HSE06 and 52% in PBEsol). Of the 34 that were measured at 0.3 eV or more, it gave 33 the right sign and 1 almost no shift, but it gave the smaller shift of Si–H in silicon the wrong sign. All are lines of O, C, Si, Ge or As, so no metal's line was checked, and none was measured at a lone defect in a bulk crystal. They are of the same bond at a surface, at an interface or in a film, where its strain, screening and charge differ. Our shift was too large in 13 of the 14 where our defect was charged (mostly O–H), and too small in 15 of the 22 where it was neutral. On 6 shifts between two forms of a guest, mostly in heavily doped or implanted samples, r²SCAN's mean miss was 2.55 eV (89%), with every sign right. Most of that miss is from two shifts in SiO₂ between forms of opposite charge, which it made about 2.5 times too large.", "known_error": "In our tests in r²SCAN, a cell about twice as large moved 35 shifts at 16 charged defects by a mean 0.02 eV (1.5% of their mean size) and at most 0.08, and 12 shifts at 6 neutral ones by a mean 0.04 eV (6%) and at most 0.15, at a deep defect in silicon. A cutoff of 600 eV with harder PAW files for the light elements moved 20 shifts by a mean 0.01 eV (0.7%). Like atoms' core levels in the perfect cells differ by up to 0.04 eV, and mostly by under 0.01, so a shift of under 0.1 eV means little. Searching 61 defects again, with three times the random moves, found a lower state at 7 of their 183 stable charges (4%).", "notes": ["A list of an atom's neighbours stops at twelve or fourteen, and may skip mere contacts, so more atoms can lie within its range of lengths.", "H has no core level.", "In our tests on a few gas molecules, this PAW file for Hf, with its frozen core, made Hf 4f shifts from the HfO₂ molecule's line about 0.3 eV (19%) larger than all-electron ΔSCF's in PySCF."], "lines": [{"line": "O 1s", "atom": "O2", "which": "an O that is bonded to H, and is part of the defect itself, on no site of O's own or sharing one", "neighbours_in_r²SCAN": "1 H at 0.97 Å, 3 Hf at 2.17 to 2.37 Å and 6 O at 2.29 to 2.61 Å", "Bader_charge_in_r²SCAN_e": -1.3, "against": "the mean line of O's sites in the perfect crystal", "shift_eV": {"r²SCAN": 0.73, "HSE06": 0.71, "PBEsol": 0.64}, "agreement_between_methods": "The three methods agree on the sign. They span 0.09 eV, or 13% of their mean size.", "parts_in_r²SCAN_eV": {"initial_state": 0.18, "screening": 0.55}, "alignment_and_images_included_in_r²SCAN_eV": -0.11, "reference_sites_in_r²SCAN": [{"share": 0.5, "neighbours": "4 Hf at 2.14 to 2.25 Å", "Bader_charge_e": -1.35, "shift_from_the_mean_eV": 0.24}, {"share": 0.5, "neighbours": "3 Hf at 2.04 to 2.14 Å", "Bader_charge_e": -1.29, "shift_from_the_mean_eV": -0.24}]}, {"line": "Hf 4f", "atom": "Hf6", "which": "the Hf whose bonds the defect changes most, or one of several such, which is on or near a site of its own, 2.2 Å from the nearest part of the defect", "neighbours_in_r²SCAN": "8 O at 2.05 to 2.30 Å", "Bader_charge_in_r²SCAN_e": 2.65, "against": "the line of Hf in the perfect crystal", "shift_eV": {"r²SCAN": -0.32, "HSE06": -0.34, "PBEsol": -0.32}, "agreement_between_methods": "The three methods agree on the sign. They span 0.02 eV, or 6% of their mean size.", "parts_in_r²SCAN_eV": {"initial_state": -0.28, "screening": -0.04}, "alignment_and_images_included_in_r²SCAN_eV": -0.1, "reference_sites_in_r²SCAN": [{"neighbours": "7 O at 2.04 to 2.25 Å", "Bader_charge_e": 2.65}]}, {"line": "O 1s", "atom": "O8", "which": "of the O at and around the defect, the one with the largest initial-state shift, which is on or near a site of its own, 2.3 Å from the nearest part of the defect", "neighbours_in_r²SCAN": "3 Hf at 2.08 to 2.11 Å and 3 O at 2.29 to 2.61 Å", "Bader_charge_in_r²SCAN_e": -1.27, "against": "the line of O on the same kind of site in the perfect crystal", "shift_eV": {"r²SCAN": -0.75, "HSE06": -0.74, "PBEsol": -0.69}, "shift_from_the_mean_line_of_all_its_sites_eV": {"r²SCAN": -0.99, "HSE06": -1.0, "PBEsol": -0.93}, "agreement_between_methods": "The three methods agree on the sign. They span 0.06 eV, or 8% of their mean size.", "parts_in_r²SCAN_eV": {"initial_state": -0.67, "screening": -0.08}, "alignment_and_images_included_in_r²SCAN_eV": -0.1, "reference_sites_in_r²SCAN": [{"share": 0.5, "neighbours": "4 Hf at 2.14 to 2.25 Å", "Bader_charge_e": -1.35, "shift_from_the_mean_eV": 0.24}, {"is_this_atom's": true, "share": 0.5, "neighbours": "3 Hf at 2.04 to 2.14 Å", "Bader_charge_e": -1.29, "shift_from_the_mean_eV": -0.24}]}], "structure_in_r²SCAN": {"shape": "One H lies between the sites, with 1 O at 0.97 Å. One O lies between the sites, with 1 H at 0.97 Å, 3 Hf at 2.17 to 2.37 Å and 6 O at 2.29 to 2.61 Å. Those two atoms are 0.97 Å apart.", "largest_force_eV_per_Å": 0.03, "triplet_above_the_closed_shell_at_this_structure_and_k_point_eV": 4.59, "nearest_and_most_shifted_atoms": {"columns": "atom, x, y and z (Å from the defect's middle), Bader charge (e), and initial-state shift (eV; Hf 4f and O 1s) from its own site in the perfect crystal, or for one of the defect's own atoms from its reference", "rows": ["H1 -0.186 0.341 -0.288 +0.61 –", "O2 0.186 -0.340 0.288 -1.30 +0.18", "O3 -1.129 1.231 -1.756 -1.37 -0.12", "O4 -1.681 1.246 0.816 -1.35 -0.33", "O5 1.272 1.817 -0.202 -1.30 -0.33", "Hf6 -0.897 -0.290 2.167 +2.65 -0.28", "Hf7 -0.447 -2.373 -0.347 +2.65 -0.14", "O8 0.930 -1.428 -1.589 -1.27 -0.67", "O9 0.066 -2.096 1.774 -1.28 -0.47", "Hf10 2.232 0.060 -0.841 +2.66 +0.16", "Hf11 -0.530 2.798 -0.399 +2.63 -0.18", "O12 -2.169 -1.344 0.581 -1.35 -0.40", "O13 0.766 0.859 2.535 -1.29 -0.18", "Hf14 -2.771 0.152 -0.807 +2.64 -0.18", "O15 -1.641 -1.357 -2.025 -1.36 -0.17", "Hf16 -0.090 -0.361 -3.090 +2.62 -0.28", "O17 -1.632 -4.019 0.796 -1.35 -0.28", "O18 1.162 -1.670 -3.995 -1.27 -0.33"]}, "primitive_cell_Å": ["5.1136 0.0000 -0.0068", "0.0000 5.1816 0.0000", "-0.8647 0.0000 5.2237"], "supercell_matrix": [[-1, 2, -1], [1, 2, 1], [2, -1, -1]], "nearest_image_Å": 12.4}, "run_times": ["r²SCAN relaxation in VASP, with core levels and a triplet's single point (146 atoms): 952 s on 16 vCPUs (AMD EPYC).", "r²SCAN relaxation of the perfect cell in VASP, with core levels and Bader charges (144 atoms): 341 s on 16 vCPUs (AMD EPYC).", "r²SCAN single point in VASP, and its Bader charges in critic2, 2 runs (144 to 146 atoms): 195 to 274 s each on 16 vCPUs (AMD EPYC).", "r²SCAN single points without a core hole and with each, in VASP, from a semilocal warm-up, 3 runs (144 to 146 atoms): 580 to 1,127 s each on 16 vCPUs (AMD EPYC).", "HSE06 single point without a core hole, in VASP, from a semilocal warm-up, 2 runs (144 to 146 atoms): 1,096 to 1,971 s each on 16 vCPUs (AMD EPYC, Intel Xeon).", "HSE06 single point with a core hole, in VASP, from a semilocal warm-up, 6 runs (144 to 146 atoms): 1,254 to 1,980 s each on 16 vCPUs (AMD EPYC, Intel Xeon).", "PBEsol single points without a core hole and with each, in VASP, from a semilocal warm-up, 3 runs (144 to 146 atoms): 370 to 549 s each on 16 vCPUs (AMD EPYC).", "PBEsol single point without a core hole, in VASP, from a semilocal warm-up (144 atoms): 222 s on 16 vCPUs (AMD EPYC)."]}